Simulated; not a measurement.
{"formula": "TaSe3", "space_group": "P2_1/m", "property": "one free layer's structure and bands, and the energy to peel it off the crystal", "method": {"name": "r²SCAN+rVV10", "program": "dft", "known_error": "In our tests its exfoliation energies lay within the wide scatter of measurements for three crystals and 35% under the one measurement for a fourth, and of gapless layers only graphene has been compared, whose work function it put 0.3 eV too low."}, "notes": ["The layer's values leave out spin–orbit coupling.", "The shortest contact between the crystal's layers is Se–Se.", "The layer was relaxed with about 14 Å of vacuum between its images, keeping its symmetry, and wasn't tested for distortions or unstable vibrations. Its cell is converged to about 0.3% by its stress, with any steps made between relaxations in fixed cells.", "The space group and the ground state are the bulk crystal's, as are the sizes of the errors in the later notes, though their warnings about the method hold for the layer too."], "caution": "Some of these results are doubtful; see the notes after them.", "structure": {"free_layer": {"layer_group_in_its_standard_setting": "p2_1/m11", "cell": {"a": 3.511, "b": 12.16, "gamma": 90.0}, "columns": ["element", "x", "y", "height_Å"], "atoms": [["Ta", 0.75, 0.4303, -1.807], ["Ta", 0.75, 0.8383, -0.525], ["Ta", 0.25, 0.1617, 0.525], ["Ta", 0.25, 0.5697, 1.807], ["Se", 0.25, 0.3489, -3.458], ["Se", 0.25, 0.5601, -3.022], ["Se", 0.25, 0.7679, -2.298], ["Se", 0.75, 0.2075, -1.399], ["Se", 0.25, 0.988, -1.293], ["Se", 0.75, 0.6095, -0.129], ["Se", 0.25, 0.3905, 0.129], ["Se", 0.75, 0.0119, 1.293], ["Se", 0.25, 0.7925, 1.399], ["Se", 0.75, 0.2321, 2.298], ["Se", 0.75, 0.4399, 3.022], ["Se", 0.75, 0.6511, 3.458]], "relaxed_in": "r²SCAN+rVV10"}, "bulk_crystal": {"cell": {"a": 9.892, "b": 3.511, "c": 10.499, "beta": 106.55}, "sites": [["Ta", "2e", 0.048, 0.25, 0.3288], ["Ta", "2e", 0.3747, 0.25, 0.8072], ["Se", "2e", 0.119, 0.25, 0.601], ["Se", "2e", 0.4253, 0.25, 0.0852], ["Se", "2e", 0.5794, 0.25, 0.3633], ["Se", "2e", 0.7424, 0.25, 0.6133], ["Se", "2e", 0.798, 0.25, 0.1319], ["Se", "2e", 0.9217, 0.25, 0.8448]], "relaxed_in": "r²SCAN+rVV10", "starting_structure": "a calculated one from the Materials Project"}}, "values": {"exfoliation_energy_meV_per_Å2": 24.1, "exfoliation_energy_meV_per_atom": 65, "layer_band_gap_eV": 0.0, "layer_states_at_fermi_level_per_eV_per_atom": 0.1, "layer_band_overlap_eV": 0.17, "layer_work_function_eV": 5.25, "layer_magnetic_order": "none", "layer_thickness_between_outermost_nuclei_Å": 6.92, "layer_strain_when_freed_percent": {"least": -0.4, "greatest": 0.0}, "layer_spacing_in_the_crystal_Å": 8.16, "shortest_contact_between_layers_Å": 3.56}, "ground_state": {"method": "r²SCAN+rVV10", "program": "dft", "energy_above_hull_meV_per_atom": 0, "magnetic_order": "none"}, "notes_on_the_results": {"notes": ["The layer's bands overlap only slightly, and the method makes gaps too narrow, so the real layer may have one.", "The remaining notes are on the crystal's structure and ground state.", "The ground state's bands, in r²SCAN+rVV10, touch or overlap only slightly, and that functional can close a real gap."]}, "run_times": {"this_property": ["r²SCAN+rVV10 single point, 10 runs (16 atoms): from 25 s (80 k-points, cell with vacuum) to 3.6 min (80 k-points, spin-polarised, cell with vacuum) on 16 vCPUs (AMD EPYC), summing to 14 min.", "r²SCAN+rVV10 relaxation in a fixed cell, 4 runs (16 atoms, 80 k-points, cell with vacuum): from 3.0 min (8 steps) to 5.3 min (7 steps) on 16 vCPUs (AMD EPYC), summing to 16 min.", "r²SCAN+rVV10 single point with band energies, 3 runs (16 atoms, 80 k-points, cell with vacuum): from 27 s (bands at 40 k-points) to 71 s (bands at 30 k-points) on 16 vCPUs (AMD EPYC), summing to 2.7 min.", "Together these used 8.9 vCPU-hours."]}}